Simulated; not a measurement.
{"formula": "C30H26I2N6Pd", "space_group": "P-1", "property": "electric field gradients and quadrupole couplings", "method": {"name": "r²SCAN+rVV10", "program": "dft", "known_error": "In our tests on 74 crystals, 83 quadrupole couplings of various elements lay typically 10% from the measured ones, and within 25% four times in five, though small ones can be far off."}, "notes": ["The gradients are for atoms at rest. Vzz is the tensor's principal value of largest size. A coupling is the size of eQVzz/h, for the isotope's tabulated quadrupole moment Q (Stone, IAEA, INDC(NDS)-0833, 2021). A site's number counts its element's sites in the structure's order.", "Spin–orbit coupling is left out, which can move the gradients at and beside I. In our tests it moved some heavy elements' by next to nothing, and Bi's in Bi₂Se₃ by over half.", "Our tests had no ²H, and no ¹⁴N in a molecule. Where water or a CH₃, NH₃ or NH₄ group turns, a measured coupling is an average, and can be far smaller.", "The remaining notes are on the crystal's structure and ground state.", "In a crystal of molecules, the gap in r²SCAN+rVV10 was typically 35 to 45% narrower than by G₀W₀ in our tests.", "With spin–orbit coupling a gap in r²SCAN+rVV10 is usually too narrow, so it needn't be nearer the real one than the gap without."], "caution": "Some of these results are doubtful; see the notes after them.", "structure": {"cell": {"a": 8.725, "b": 9.518, "c": 9.416, "alpha": 104.42, "beta": 88, "gamma": 114.4}, "sites": [["N", "2i", 0.2756, 0.3214, 0.1608], ["N", "2i", 0.2997, 0.4922, 0.0496], ["N", "2i", 0.362, 0.4757, 0.166], ["H", "2i", 0.0371, 0.0927, 0.7447], ["H", "2i", 0.0504, 0.4464, 0.3241], ["H", "2i", 0.0976, 0.5795, 0.899], ["H", "2i", 0.1186, 0.9337, 0.4813], ["H", "2i", 0.1655, 0.7061, 0.518], ["H", "2i", 0.2602, 0.4477, 0.4394], ["H", "2i", 0.2972, 0.7166, 0.0735], ["H", "2i", 0.3505, 0.3841, 0.6524], ["H", "2i", 0.3754, 0.6425, 0.9082], ["H", "2i", 0.3835, 0.0925, 0.1449], ["H", "2i", 0.4623, 0.1789, 0.613], ["H", "2i", 0.4997, 0.7141, 0.0791], ["H", "2i", 0.5222, 0.9682, 0.6415], ["Pd", "1a", 0, 0, 0], ["C", "2i", 0.0153, 0.1926, 0.7302], ["C", "2i", 0.0346, 0.5494, 0.3102], ["C", "2i", 0.0531, 0.4663, 0.8171], ["C", "2i", 0.0721, 0.8219, 0.3968], ["C", "2i", 0.0806, 0.3378, 0.8388], ["C", "2i", 0.098, 0.6935, 0.4177], ["C", "2i", 0.159, 0.2355, 0.0435], ["C", "2i", 0.1754, 0.3522, 0.9702], ["C", "2i", 0.3046, 0.3546, 0.4229], ["C", "2i", 0.3157, 0.2725, 0.2815], ["C", "2i", 0.3566, 0.3193, 0.5419], ["C", "2i", 0.3724, 0.6517, 0.0256], ["C", "2i", 0.3761, 0.1551, 0.2563], ["C", "2i", 0.42, 0.2043, 0.5192], ["C", "2i", 0.4287, 0.1219, 0.3768], ["I", "2i", 0.2232, 0.9229, 0.8438]], "relaxed_in": "r²SCAN+rVV10", "starting_structure": "a measured one from the Crystallography Open Database"}, "values": {"sites": {"N1": {"Vzz_1e21_V_per_m2": -5.03, "asymmetry": 0.9, "isotope": "14N", "quadrupole_coupling_size_MHz": 2.49, "highest_NQR_line_MHz": 2.42}, "N2": {"Vzz_1e21_V_per_m2": -4.52, "asymmetry": 0.72, "isotope": "14N", "quadrupole_coupling_size_MHz": 2.23, "highest_NQR_line_MHz": 2.08}, "N3": {"Vzz_1e21_V_per_m2": 8.13, "asymmetry": 0.59, "isotope": "14N", "quadrupole_coupling_size_MHz": 4.02, "highest_NQR_line_MHz": 3.6}, "H1": {"Vzz_1e21_V_per_m2": 2.79, "asymmetry": 0.07, "isotope": "2H", "quadrupole_coupling_size_MHz": 0.193, "highest_NQR_line_MHz": 0.148}, "H2": {"Vzz_1e21_V_per_m2": 2.87, "asymmetry": 0.05, "isotope": "2H", "quadrupole_coupling_size_MHz": 0.198, "highest_NQR_line_MHz": 0.151}, "H3": {"Vzz_1e21_V_per_m2": 2.88, "asymmetry": 0.07, "isotope": "2H", "quadrupole_coupling_size_MHz": 0.199, "highest_NQR_line_MHz": 0.153}, "H4": {"Vzz_1e21_V_per_m2": 2.87, "asymmetry": 0.05, "isotope": "2H", "quadrupole_coupling_size_MHz": 0.198, "highest_NQR_line_MHz": 0.151}, "H5": {"Vzz_1e21_V_per_m2": 2.84, "asymmetry": 0.05, "isotope": "2H", "quadrupole_coupling_size_MHz": 0.196, "highest_NQR_line_MHz": 0.15}, "H6": {"Vzz_1e21_V_per_m2": 2.91, "asymmetry": 0.07, "isotope": "2H", "quadrupole_coupling_size_MHz": 0.201, "highest_NQR_line_MHz": 0.154}, "H7": {"Vzz_1e21_V_per_m2": 2.69, "asymmetry": 0.06, "isotope": "2H", "quadrupole_coupling_size_MHz": 0.186, "highest_NQR_line_MHz": 0.143}, "H8": {"Vzz_1e21_V_per_m2": 2.92, "asymmetry": 0.06, "isotope": "2H", "quadrupole_coupling_size_MHz": 0.202, "highest_NQR_line_MHz": 0.154}, "H9": {"Vzz_1e21_V_per_m2": 2.76, "asymmetry": 0.08, "isotope": "2H", "quadrupole_coupling_size_MHz": 0.19, "highest_NQR_line_MHz": 0.146}, "H10": {"Vzz_1e21_V_per_m2": 2.79, "asymmetry": 0.07, "isotope": "2H", "quadrupole_coupling_size_MHz": 0.193, "highest_NQR_line_MHz": 0.148}, "H11": {"Vzz_1e21_V_per_m2": 2.9, "asymmetry": 0.07, "isotope": "2H", "quadrupole_coupling_size_MHz": 0.2, "highest_NQR_line_MHz": 0.154}, "H12": {"Vzz_1e21_V_per_m2": 2.7, "asymmetry": 0.07, "isotope": "2H", "quadrupole_coupling_size_MHz": 0.187, "highest_NQR_line_MHz": 0.143}, "H13": {"Vzz_1e21_V_per_m2": 2.9, "asymmetry": 0.06, "isotope": "2H", "quadrupole_coupling_size_MHz": 0.201, "highest_NQR_line_MHz": 0.154}, "Pd": {"Vzz_1e21_V_per_m2": null}, "C1": {"Vzz_1e21_V_per_m2": 3.07, "asymmetry": 0.21}, "C2": {"Vzz_1e21_V_per_m2": 3.07, "asymmetry": 0.11}, "C3": {"Vzz_1e21_V_per_m2": 2.85, "asymmetry": 0.2}, "C4": {"Vzz_1e21_V_per_m2": 3.19, "asymmetry": 0.04}, "C5": {"Vzz_1e21_V_per_m2": 2.05, "asymmetry": 0.95}, "C6": {"Vzz_1e21_V_per_m2": 3.24, "asymmetry": 0.07}, "C7": {"Vzz_1e21_V_per_m2": -4.43, "asymmetry": 0.36}, "C8": {"Vzz_1e21_V_per_m2": -2.45, "asymmetry": 0.6}, "C9": {"Vzz_1e21_V_per_m2": 2.71, "asymmetry": 0.28}, "C10": {"Vzz_1e21_V_per_m2": -3.09, "asymmetry": 0.69}, "C11": {"Vzz_1e21_V_per_m2": 3.11, "asymmetry": 0.06}, "C12": {"Vzz_1e21_V_per_m2": 4.15, "asymmetry": 0.13}, "C13": {"Vzz_1e21_V_per_m2": 2.88, "asymmetry": 0.25}, "C14": {"Vzz_1e21_V_per_m2": 3.01, "asymmetry": 0.13}, "C15": {"Vzz_1e21_V_per_m2": 2.97, "asymmetry": 0.11}, "I": {"Vzz_1e21_V_per_m2": 54.0, "asymmetry": 0.12, "Vzz_axis": "towards a neighbouring Pd", "isotope": "127I", "quadrupole_coupling_size_MHz": 898, "highest_NQR_line_MHz": 269}}}, "ground_state": {"method": "r²SCAN+rVV10", "program": "dft", "energy_above_hull_meV_per_atom": 247, "magnetic_order": "none"}, "notes_on_the_results": {"notes": ["In 10²¹ V/m², Vzz comes out as −12.3 (asymmetry 0.92) at Pd. That isn't given as a value, since it's what is left of large parts that cancel, on which our codes have disagreed.", "By Löwdin's projections, I's p orbital along the axis of Vzz holds 1.56 electrons, and the two across it 1.94 each on average. These counts move charge from anions to cations, so they compare only between sites with like neighbours, and to about 0.03 electron. In our tests such counts followed large changes of a gradient, but not always those of about 10%.", "Where the asymmetry is near 1, Vzz's sign and axis say little.", "The remaining notes are on the crystal's structure and ground state.", "The crystal's relaxation moved far from the starting structure.", "Its volume ends 8% smaller than in the measured structure from which it began. The calculation leaves out thermal and zero-point expansion."]}, "run_times": {"this_property": ["r²SCAN+rVV10 single point with electric field gradients (65 atoms, 64 k-points): 39 s on 16 vCPUs (Intel Xeon).", "r²SCAN+rVV10 single point (65 atoms, 64 k-points): 60 s on 16 vCPUs (Intel Xeon).", "Together these used 26 vCPU-minutes."]}}